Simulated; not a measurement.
{"formula": "Mg3Rh2Pd", "space_group": "P4/mmm", "property": "relaxed structure and formation energy", "method": {"name": "r²SCAN", "program": "dft", "known_error": "On alloys and other crystals with few anions or none in our tests, it missed measured formation enthalpies by 0.05 eV per atom and volumes by 1.5% on average. Its competing phases and elements may have used any of our builds. Put on one zero, their energies agreed within 0.13 meV per atom in nine of ten, but about one magnetic run in fifty ended in another state."}, "notes": ["A learned potential took the relaxation's first steps, and DFT finished it. No distortion of lower symmetry was looked for, except any that an order of spins or orbitals brings, so the crystal may be unstable against one.", "The hull is built from a list of measured and predicted phases of these elements, in the same method. Most of those were relaxed by a learned potential and then loosely by DFT, which in a few left the potential's cell as it was.", "In our tests the cohesive energies of 22 transition metals missed by 0.4 eV per atom on average, and a compound carries its elements' errors in proportion.", "The states at the Fermi level are averaged over about 0.1 eV.", "A label such as Mg1 counts that element's sites, in the structure's order.", "The formation energy is relative to hcp Mg, fcc Rh and fcc Pd (ferromagnetic in r²SCAN, unlike the real metal; the moments lower that metal by about 10 meV per Pd atom)."], "values": {"formation_energy_eV_per_atom": -0.577, "energy_above_hull_meV_per_atom": 1, "cohesive_energy_eV_per_atom": 3.93, "band_gap_eV": 0.0, "states_at_fermi_level_per_eV_per_atom": 0.35, "unenhanced_sommerfeld_coefficient_mJ_per_K2_per_mol_of_atoms": 0.83, "density_g_per_cm3": 7.1, "volume_Å3_per_atom": 15.02, "magnetic_order": "none", "dimensions_of_bonding": 3, "is_polar": false, "nearest_neighbours_Å": {"Mg–Rh": 2.66, "Mg–Pd": 2.73}, "neighbours": {"Mg1": "8 Rh at 2.69 Å and 6 Mg (2 at 3.03 and 4 at 3.11 Å)", "Mg2": "4 Rh at 2.66 Å, 4 Pd at 2.73 Å and 5 Mg (1 at 3.03 and 4 at 3.11 Å)", "Rh": "8 Mg (4 at 2.66 and 4 at 2.69 Å), 5 Rh (1 at 3.08 and 4 at 3.11 Å) and 1 Pd at 3.11 Å", "Pd": "8 Mg at 2.73 Å, 2 Rh at 3.11 Å and 4 Pd at 3.11 Å"}, "lowest_mixture_of_other_formulas": [{"formula": "Mg6Rh5Pd", "space_group": "Cmmm", "share_of_atoms": 0.5, "formation_energy_eV_per_atom": -0.521, "structure_is_from": "Alexandria"}, {"formula": "Mg2RhPd", "space_group": "Fm-3m", "share_of_atoms": 0.5, "formation_energy_eV_per_atom": -0.633, "structure_is_from": "the Materials Project"}], "energy_above_that_mixture_meV_per_atom": 1}, "structure": {"cell": {"a": 3.113, "c": 9.3}, "sites": [["Mg", "1a", 0, 0, 0], ["Mg", "2g", 0, 0, 0.3262], ["Rh", "2h", 0.5, 0.5, 0.1656], ["Pd", "1d", 0.5, 0.5, 0.5]], "relaxed_in": "r²SCAN", "before_relaxation": {"source": "a calculated one from the Alexandria database", "space_group": "P4/mmm", "cell": {"a": 3.142, "c": 9.386}, "sites": [["Mg", "1a", 0, 0, 0], ["Mg", "2g", 0, 0, 0.3255], ["Rh", "2h", 0.5, 0.5, 0.1654], ["Pd", "1d", 0.5, 0.5, 0.5]]}}, "notes_on_the_results": {"notes": ["Another structure of this formula, one from Alexandria in space group Cmmm, lies 3 meV per atom below the crystal, which counts as a tie, and has nearly the same volume.", "No lower state came from starting with parallel spins."]}, "run_times": {"relaxation_and_ground_state": ["The learned potential PET-MAD, first guess at the structure, which DFT may not use (6 atoms): 11 s on 4 vCPUs (AMD EPYC).", "r²SCAN single point, 5 runs (6 atoms): from 6 s (128 k-points, spin-polarised) to 10 s (968 k-points) on 4 vCPUs (AMD EPYC), summing to 38 s.", "r²SCAN relaxation (6 atoms, 432 k-points, 4 steps): 10 s on 4 vCPUs (AMD EPYC).", "r²SCAN relaxation (6 atoms, 968 k-points, 4 steps): 8 s on 16 vCPUs (AMD EPYC).", "r²SCAN single point with band energies (6 atoms, 486 k-points, bands at 234 k-points): 14 s on 4 vCPUs (AMD EPYC).", "Together these used 7.0 vCPU-minutes."]}}